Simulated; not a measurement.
{"formula": "CaGeO3", "space_group": "Pnma", "property": "relaxed structure and ground state", "method": {"name": "vdW-DF3-opt2", "program": "VASP 6.6.1", "in_general": "The crystal is relaxed with density functional theory in VASP, a plane-wave PAW code, using vdW-DF3-opt2, a nonlocal van der Waals functional, with spin. DFT starts from a learned potential's guess (PET-MAD or PET-OMat) where that lies near the starting structure, and from the starting structure too where the guess goes far. A few collinear magnetic orders are tried wherever a moment survives, and the relaxation keeps the starting symmetry unless such an order lowers it. All this is at 0 K, for perfectly ordered crystals, without zero-point energy, spin–orbit coupling or a Hubbard U. VASP gives the energies, forces and stresses, and our own optimiser moves the atoms and the cell, with the stress corrected for the finite cutoff."}, "values": {"volume_Å3_per_atom": 10.52, "density_g_per_cm3": 5.07, "formation_energy_eV_per_atom": -2.46, "band_gap_eV": 2.26, "least_direct_gap_eV": 2.37, "magnetic_order": "none"}, "structure": {"cell": {"a": 5.327, "b": 7.482, "c": 5.281}, "sites": [["Ca", "4c", 0.0414, 0.25, 0.4912], ["Ge", "4a", 0, 0, 0], ["O", "4c", 0.4845, 0.25, 0.5751], ["O", "8d", 0.2113, 0.5391, 0.7098]], "relaxed_in": "vdW-DF3-opt2", "starting_structure": "a calculated one from the Materials Project", "before_relaxation": {"space_group": "Pnma", "cell": {"a": 5.374, "b": 7.553, "c": 5.332}, "sites": [["Ca", "4c", 0.0399, 0.25, 0.4917], ["Ge", "4a", 0, 0, 0], ["O", "4c", 0.484, 0.25, 0.5737], ["O", "8d", 0.2121, 0.5384, 0.7104]]}}, "notes_on_the_results": {"notes": ["Relaxed CaGeO₃: space group Pnma, 20 atoms in the primitive cell, 10.52 Å³ per atom, 5.07 g/cm³", "Neighbours: Ca has 10 O (8 at 2.31 to 2.61 and 2 at 3.00 to 3.01 Å) [2 more O at 3.20 Å]. Ge has 6 O (2 at 1.91 and 4 at 1.92 Å) [GeO₆ octahedron]. O1 has 2 Ge at 1.91 Å (156° apart) and 4 Ca (2 at 2.31 to 2.40 and 2 at 3.00 to 3.01 Å). O2 has 2 Ge at 1.92 Å (155° apart) and 3 Ca (1 at 2.33, 1 at 2.54 and 1 at 2.61 Å). The shortest Ca–Ge distance is 3.08 Å, Ca–Ca 3.69 Å and Ge–Ge 3.74 Å.", "Formation energy: −2.460 eV per atom, from fcc Ca (space group Fm-3m), Ge (space group Fd-3m) and O₂ molecules.", "Magnetism: no moments survive from a start with parallel spins.", "Band gap (vdW-DF3-opt2): 2.26 eV, indirect, from the zone-boundary point k = (0.5, 0, 0.5) to Γ. The least direct gap is 2.37 eV, at Γ. Here k is in the reciprocal axes of the conventional cell."]}, "run_times": {"this_calculation": ["VASP, vdW-DF3-opt2 single point, 2 runs (20 atoms): 68 s (24 k-points, spin-polarised, light settings) and 76 s (96 k-points) on 32 vCPUs.", "The learned potential PET-OMat, finite-difference Hessian to precondition DFT's relaxation (20 atoms): 10 s on 4 vCPUs (AMD EPYC).", "VASP, vdW-DF3-opt2 relaxation (20 atoms, 24 k-points, 4 steps): 1.7 min on 32 vCPUs (AMD EPYC).", "VASP, vdW-DF3-opt2 single point with band energies (20 atoms, 54 k-points, bands at 87 k-points): 2.7 min on 32 vCPUs (AMD EPYC).", "Together these used 3.7 vCPU-hours."]}}